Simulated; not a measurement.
{"formula": "SnSe", "space_group": "Pnma", "property": "point defect", "of": {"defect": "O on Se's site"}, "method": {"name": "r²SCAN+rVV10 supercell at one k-point, searched from several starting structures in PBEsol, corrected for its size, and set against HSE06's band edges", "program": "VASP 6.6.1, with our DFT code for the band edges and the permittivity, and pydefect 0.10.1 for the correction"}, "notes": ["Charges from +2 to −2 were calculated, in a supercell of 48 atoms whose images lie 10.0 Å apart. There, at one mean-value k-point, away from Γ, VASP relaxed 19 defect structures with PBEsol, and then, with r²SCAN+rVV10, the best at each charge that the defect held. A relaxation stops, often at its first step in the second functional, once it is predicted to gain under 4 meV more in the first or 8 meV in the second, and that gain is counted. One that runs out of steps may have up to 50 meV left. The size correction (after Kumagai and Oba) uses a static permittivity of 26 to 37 by axis.", "O₂ is taken as no richer than at 1000 K and 1 bar, and all else is at 0 K.", "An electron that might trap itself beside it wasn't sought. Only the nearest neighbours are listed, so longer bonds may be left out."], "caution": "Some of these results are doubtful; see the notes after them.", "structure": {"cell": {"a": 11.528, "b": 4.121, "c": 4.577}, "sites": [["Sn", "4c", 0.1179, 0.25, 0.1162], ["Se", "4c", 0.3536, 0.25, 0.0145]], "relaxed_in": "r²SCAN+rVV10", "starting_structure": "a calculated one from the Open Quantum Materials Database"}, "values": {"host_band_gap_eV": 1.04, "stable_charges": [0], "transition_levels": [], "formation_energy_with_fermi_level_at_valence_band_top_eV": {"0": 0.8, "-2": 3.39}, "formation_energy_with_fermi_level_in_mid_gap_eV": 0.8, "growth_for_these_energies": {"favours_the_defect": "most", "chemical_potentials_from_elements_at_0_K_eV": {"O": -2.93, "Se": -0.96}, "in_equilibrium_with": ["elemental Sn", "solid SnO₂ from the Materials Project"]}}, "ground_state": {"method": "r²SCAN+rVV10", "program": "our DFT code", "energy_above_hull_meV_per_atom": 0, "magnetic_order": "none"}, "notes_on_the_results": {"notes": ["Aligned by the mean electrostatic potential, HSE06's valence-band top lies 0.12 eV below r²SCAN+rVV10's, and its conduction-band bottom 0.06 eV above r²SCAN+rVV10's, whose gap is 0.87 eV with the supercell's settings. These values leave out spin–orbit coupling, which narrows the ground state's gap by 0.03 eV. Unless it is said below, a deep level stays put while those edges move, so its depth changes by that edge's shift.", "The defect is neutral at every Fermi level, with no level in the gap. No negative state was found to be stable in the gap (though the crossing (0/−2) lies only 0.25 eV inside the conduction band).", "At a charge of 0, it has 3 Sn at 2.17 to 2.20 Å, where Se had 3 Sn at 2.77 Å, and lies 0.6 Å off the site.", "At a charge of −2 it or the atoms near it can rearrange, but the best such structure that was found misses being stable by 0.50 eV where it comes nearest: it has 3 Sn at 2.10 to 2.23 Å, where Se had 3 Sn at 2.77 Å (of which 2 Sn are now 3.61 to 3.74 Å away), and lies 1.3 Å off the site.", "With the Fermi level at the valence-band top, the formation energy is 2.80 eV at a charge of +2. By these runs that charge is never stable, and in a larger cell the defect may not keep it.", "The remaining notes are on the crystal's structure and ground state.", "The crystal's relaxation began in space group Pmc2_1 with 8 atoms in the primitive cell, and ended within 0.03 Å of the higher symmetry of space group Pnma.", "At its size, the gap in r²SCAN+rVV10 is typically 20 to 40% too narrow, by our tests, and can be under half the real one."], "on_the_method": {"known_error": "This sort of defect wasn't checked systematically, but donors' levels deeper than 0.1 eV were 0.4 eV from measured ones on average, and anion vacancies' 0.6 eV; formation energies were 0.5 eV off for Schottky and Frenkel pairs, nearly all in halides, and a like calculation of neutral oxygen vacancies was 0.8 eV off."}}, "run_times": {"this_property": ["Our DFT code, r²SCAN single point, 2 runs (8 atoms): 8 s (48 k-points) and 13 s (192 k-points) on 4 vCPUs (AMD EPYC).", "Our DFT code, r²SCAN single point with band energies, 3 runs (8 atoms, 48 k-points): from 11 s (bands at 27 k-points) to 17 s (bands at 50 k-points) on 4 vCPUs (AMD EPYC), summing to 45 s.", "Our DFT code, HSE06 single point with band energies (8 atoms, 72 k-points, bands at 5 k-points): 94 s on 16 vCPUs (AMD EPYC).", "Our DFT code, r²SCAN single point with band energies (8 atoms, 96 k-points, bands at 4 k-points): 16 s on 4 vCPUs (Intel Xeon).", "Our DFT code, r²SCAN DFPT Γ-point phonons, permittivity and Born charges with their ground state (8 atoms, 100 k-points, 440-point k-mesh for the density and further k-points of its own for the field's response): 2.2 min on 16 vCPUs (AMD EPYC).", "pydefect, finite-size charge corrections, 16 runs: 2 to 3 s each on 4 vCPUs (AMD EPYC), summing to 47 s.", "Its runs, timed or not, include those on the perfect crystal, and any on an element, but not those behind its hull of competing phases."]}}